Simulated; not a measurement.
{"formula": "CaNiP2O7", "space_group": "P-1", "property": "shifts of the vibrations at Γ with pressure", "method": {"name": "harmonic modes at Γ, from force constants by displacements in r²SCAN+U, in cells with 2% less and more volume, with the shape and atoms relaxed, in the same magnetic order", "program": "The DFT code, with our own scripts for the modes and their slopes", "known_error": "We haven't tested a magnet's slopes against measurement, but in 14 insulators without moments, half of 62 measured slopes, all under 10 cm⁻¹ per GPa, were met within 0.4."}, "notes": ["A Grüneisen parameter is −d ln ν/d ln V, and a slope is that times the frequency over the bulk modulus, both at zero pressure and 0 K.", "In our tests, two codes' Grüneisen parameters differed by up to 0.15 for lines above 170 cm⁻¹, and mostly by up to 0.4 for those from 90 to 150, and none under 90 was compared. For a line near 90 cm⁻¹ that pressure softens fast, they were −5.9 and −4.4.", "Polar modes are taken at their transverse frequencies.", "The cell's angles change too, so the axes' changes needn't add up to the volume's.", "The remaining notes are on the crystal's structure and ground state.", "In our tests on oxides of divalent Mn or Ni, the gap in r²SCAN with a U was mostly too narrow, by up to 1.8 eV.", "r²SCAN+U can choose the wrong magnetic order, or give one to a crystal that really has none."], "caution": "The crystal's structure or ground state is in some doubt; see the notes after the results.", "values": {"highest_mode_slope_cm-1_per_GPa": 5.8, "highest_mode_gruneisen_parameter": 0.44, "least_gruneisen_parameter_of_modes_from_50_cm-1": -0.4, "modes": [{"frequency_cm-1": 97, "symmetry": "Ag", "allowed_in": "Raman", "gruneisen_parameter": 0.2, "slope_cm-1_per_GPa": 0.3, "kinetic_energy_and_motion": "Ca 57%, O 26%"}, {"frequency_cm-1": 101, "symmetry": "Au", "allowed_in": "infrared", "gruneisen_parameter": -0.4, "slope_cm-1_per_GPa": -0.5, "kinetic_energy_and_motion": "O 39%, Ca 35%, Ni 15%"}, {"frequency_cm-1": 116, "symmetry": "Ag", "allowed_in": "Raman", "gruneisen_parameter": 0.7, "slope_cm-1_per_GPa": 0.9, "kinetic_energy_and_motion": "Ca 38%, O 31%, Ni 25%"}, {"frequency_cm-1": 126, "symmetry": "Au", "allowed_in": "infrared", "gruneisen_parameter": 2.0, "slope_cm-1_per_GPa": 2.9, "kinetic_energy_and_motion": "Ca 74%, O 18%"}, {"frequency_cm-1": 130, "symmetry": "Ag", "allowed_in": "Raman", "gruneisen_parameter": 1.4, "slope_cm-1_per_GPa": 2.1, "kinetic_energy_and_motion": "O 56%, P 19%"}, {"frequency_cm-1": 157, "symmetry": "Ag", "allowed_in": "Raman", "gruneisen_parameter": 0.6, "slope_cm-1_per_GPa": 1.0, "kinetic_energy_and_motion": "Ni 44%, O 27%, P 15%"}, {"frequency_cm-1": 162, "symmetry": "Ag", "allowed_in": "Raman", "gruneisen_parameter": 0.4, "slope_cm-1_per_GPa": 0.7, "kinetic_energy_and_motion": "O 40%, Ni 34%, P 17%"}, {"frequency_cm-1": 170, "symmetry": "Ag", "allowed_in": "Raman", "gruneisen_parameter": 0.77, "slope_cm-1_per_GPa": 1.5, "kinetic_energy_and_motion": "O 60%, Ca 21%, P 18%"}, {"frequency_cm-1": 175, "symmetry": "Au", "allowed_in": "infrared", "gruneisen_parameter": 0.94, "slope_cm-1_per_GPa": 1.8, "kinetic_energy_and_motion": "Ni 50%, O 31%"}, {"frequency_cm-1": 192, "symmetry": "Ag", "allowed_in": "Raman", "gruneisen_parameter": 1.26, "slope_cm-1_per_GPa": 2.7, "kinetic_energy_and_motion": "Ni 55%, O 29%"}, {"frequency_cm-1": 198, "symmetry": "Au", "allowed_in": "infrared", "gruneisen_parameter": 0.94, "slope_cm-1_per_GPa": 2.1, "kinetic_energy_and_motion": "O 73%, Ni 21%; bends P₂O₇ groups"}, {"frequency_cm-1": 204, "symmetry": "Ag", "allowed_in": "Raman", "gruneisen_parameter": 1.02, "slope_cm-1_per_GPa": 2.3, "kinetic_energy_and_motion": "O 55%, Ni 34%"}, {"frequency_cm-1": 208, "symmetry": "Au", "allowed_in": "infrared", "gruneisen_parameter": 0.8, "slope_cm-1_per_GPa": 1.9, "kinetic_energy_and_motion": "O 64%, Ca 24%"}, {"frequency_cm-1": 214, "symmetry": "Ag", "allowed_in": "Raman", "gruneisen_parameter": 1.45, "slope_cm-1_per_GPa": 3.5, "kinetic_energy_and_motion": "O 86%; bends P₂O₇ groups"}, {"frequency_cm-1": 215, "symmetry": "Au", "allowed_in": "infrared", "gruneisen_parameter": 1.49, "slope_cm-1_per_GPa": 3.6, "kinetic_energy_and_motion": "O 57%, P 16%"}, {"frequency_cm-1": 220, "symmetry": "Ag", "allowed_in": "Raman", "gruneisen_parameter": 1.5, "slope_cm-1_per_GPa": 3.7, "kinetic_energy_and_motion": "O 55%, P 17%, Ni 16%"}, {"frequency_cm-1": 221, "symmetry": "Au", "allowed_in": "infrared", "gruneisen_parameter": 1.1, "slope_cm-1_per_GPa": 2.7, "kinetic_energy_and_motion": "O 62%, Ni 26%"}, {"frequency_cm-1": 229, "symmetry": "Ag", "allowed_in": "Raman", "gruneisen_parameter": 1.4, "slope_cm-1_per_GPa": 3.6, "kinetic_energy_and_motion": "O 54%, Ca 27%"}, {"frequency_cm-1": 245, "symmetry": "Au", "allowed_in": "infrared", "gruneisen_parameter": 1.18, "slope_cm-1_per_GPa": 3.2, "kinetic_energy_and_motion": "O 61%, Ni 24%"}, {"frequency_cm-1": 261, "symmetry": "Au", "allowed_in": "infrared", "gruneisen_parameter": 1.55, "slope_cm-1_per_GPa": 4.5, "kinetic_energy_and_motion": "O 47%, Ni 40%"}, {"frequency_cm-1": 271, "symmetry": "Ag", "allowed_in": "Raman", "gruneisen_parameter": 1.67, "slope_cm-1_per_GPa": 5.1, "kinetic_energy_and_motion": "O 62%, Ni 26%"}, {"frequency_cm-1": 282, "symmetry": "Au", "allowed_in": "infrared", "gruneisen_parameter": 1.24, "slope_cm-1_per_GPa": 3.9, "kinetic_energy_and_motion": "O 71%; bends P₂O₇ groups"}, {"frequency_cm-1": 288, "symmetry": "Ag", "allowed_in": "Raman", "gruneisen_parameter": 1.63, "slope_cm-1_per_GPa": 5.2, "kinetic_energy_and_motion": "O 64%, Ni 22%; stretches Ni–O"}, {"frequency_cm-1": 301, "symmetry": "Ag", "allowed_in": "Raman", "gruneisen_parameter": 1.56, "slope_cm-1_per_GPa": 5.2, "kinetic_energy_and_motion": "O 53%, Ca 36%"}, {"frequency_cm-1": 307, "symmetry": "Au", "allowed_in": "infrared", "gruneisen_parameter": 1.16, "slope_cm-1_per_GPa": 4.0, "kinetic_energy_and_motion": "O 54%, Ca 29%"}, {"frequency_cm-1": 313, "symmetry": "Ag", "allowed_in": "Raman", "gruneisen_parameter": 1.3, "slope_cm-1_per_GPa": 4.6, "kinetic_energy_and_motion": "O 54%, Ca 34%"}, {"frequency_cm-1": 313, "symmetry": "Au", "allowed_in": "infrared", "gruneisen_parameter": 1.44, "slope_cm-1_per_GPa": 5.0, "kinetic_energy_and_motion": "O 60%, Ca 25%"}, {"frequency_cm-1": 361, "symmetry": "Au", "allowed_in": "infrared", "gruneisen_parameter": 0.68, "slope_cm-1_per_GPa": 2.7, "kinetic_energy_and_motion": "O 85%; bends P₂O₇ groups"}, {"frequency_cm-1": 363, "symmetry": "Ag", "allowed_in": "Raman", "gruneisen_parameter": 0.54, "slope_cm-1_per_GPa": 2.2, "kinetic_energy_and_motion": "O 81%; bends P₂O₇ groups"}, {"frequency_cm-1": 383, "symmetry": "Ag", "allowed_in": "Raman", "gruneisen_parameter": 1.12, "slope_cm-1_per_GPa": 4.8, "kinetic_energy_and_motion": "O 85%; bends P₂O₇ groups"}, {"frequency_cm-1": 387, "symmetry": "Au", "allowed_in": "infrared", "gruneisen_parameter": 0.85, "slope_cm-1_per_GPa": 3.7, "kinetic_energy_and_motion": "O 82%; bends P₂O₇ groups"}, {"frequency_cm-1": 400, "symmetry": "Ag", "allowed_in": "Raman", "gruneisen_parameter": 0.85, "slope_cm-1_per_GPa": 3.8, "kinetic_energy_and_motion": "O 87%; bends P₂O₇ groups"}, {"frequency_cm-1": 413, "symmetry": "Au", "allowed_in": "infrared", "gruneisen_parameter": 0.7, "slope_cm-1_per_GPa": 3.2, "kinetic_energy_and_motion": "O 89%; bends P₂O₇ groups"}, {"frequency_cm-1": 440, "symmetry": "Ag", "allowed_in": "Raman", "gruneisen_parameter": 0.53, "slope_cm-1_per_GPa": 2.6, "kinetic_energy_and_motion": "O 92%; bends P₂O₇ groups"}, {"frequency_cm-1": 458, "symmetry": "Au", "allowed_in": "infrared", "gruneisen_parameter": 0.58, "slope_cm-1_per_GPa": 3.0, "kinetic_energy_and_motion": "O 90%; bends P₂O₇ groups"}, {"frequency_cm-1": 489, "symmetry": "Ag", "allowed_in": "Raman", "gruneisen_parameter": 0.49, "slope_cm-1_per_GPa": 2.7, "kinetic_energy_and_motion": "O 92%; bends P₂O₇ groups"}, {"frequency_cm-1": 493, "symmetry": "Au", "allowed_in": "infrared", "gruneisen_parameter": 0.42, "slope_cm-1_per_GPa": 2.3, "kinetic_energy_and_motion": "O 86%; bends P₂O₇ groups"}, {"frequency_cm-1": 508, "symmetry": "Ag", "allowed_in": "Raman", "gruneisen_parameter": 0.22, "slope_cm-1_per_GPa": 1.3, "kinetic_energy_and_motion": "O 71%, P 26%; bends P₂O₇ groups"}, {"frequency_cm-1": 510, "symmetry": "Au", "allowed_in": "infrared", "gruneisen_parameter": 0.33, "slope_cm-1_per_GPa": 1.9, "kinetic_energy_and_motion": "O 71%, P 27%; bends P₂O₇ groups"}, {"frequency_cm-1": 536, "symmetry": "Au", "allowed_in": "infrared", "gruneisen_parameter": 0.35, "slope_cm-1_per_GPa": 2.1, "kinetic_energy_and_motion": "O 76%, P 21%; bends P₂O₇ groups"}, {"frequency_cm-1": 540, "symmetry": "Ag", "allowed_in": "Raman", "gruneisen_parameter": 0.35, "slope_cm-1_per_GPa": 2.1, "kinetic_energy_and_motion": "O 78%, P 21%; bends P₂O₇ groups"}, {"frequency_cm-1": 548, "symmetry": "Au", "allowed_in": "infrared", "gruneisen_parameter": 0.21, "slope_cm-1_per_GPa": 1.3, "kinetic_energy_and_motion": "O 68%, P 30%; bends P₂O₇ groups"}, {"frequency_cm-1": 560, "symmetry": "Au", "allowed_in": "infrared", "gruneisen_parameter": 0.25, "slope_cm-1_per_GPa": 1.6, "kinetic_energy_and_motion": "O 75%, P 23%; bends P₂O₇ groups"}, {"frequency_cm-1": 568, "symmetry": "Ag", "allowed_in": "Raman", "gruneisen_parameter": 0.27, "slope_cm-1_per_GPa": 1.7, "kinetic_energy_and_motion": "O 70%, P 30%; bends P₂O₇ groups"}, {"frequency_cm-1": 580, "symmetry": "Ag", "allowed_in": "Raman", "gruneisen_parameter": 0.28, "slope_cm-1_per_GPa": 1.8, "kinetic_energy_and_motion": "O 72%, P 26%; bends P₂O₇ groups"}, {"frequency_cm-1": 613, "symmetry": "Au", "allowed_in": "infrared", "gruneisen_parameter": 0.37, "slope_cm-1_per_GPa": 2.5, "kinetic_energy_and_motion": "O 80%, P 19%; bends P₂O₇ groups"}, {"frequency_cm-1": 621, "symmetry": "Ag", "allowed_in": "Raman", "gruneisen_parameter": 0.36, "slope_cm-1_per_GPa": 2.5, "kinetic_energy_and_motion": "O 79%, P 20%; bends P₂O₇ groups"}, {"frequency_cm-1": 716, "symmetry": "Au", "allowed_in": "infrared", "gruneisen_parameter": 0.38, "slope_cm-1_per_GPa": 3.0, "kinetic_energy_and_motion": "O 51%, P 49%; stretches P–O symmetrically"}, {"frequency_cm-1": 738, "symmetry": "Ag", "allowed_in": "Raman", "gruneisen_parameter": 0.42, "slope_cm-1_per_GPa": 3.5, "kinetic_energy_and_motion": "O 56%, P 44%; stretches P–O symmetrically"}, {"frequency_cm-1": 911, "symmetry": "Au", "allowed_in": "infrared", "gruneisen_parameter": 0.37, "slope_cm-1_per_GPa": 3.7, "kinetic_energy_and_motion": "O 80%, P 20%; stretches P–O"}, {"frequency_cm-1": 912, "symmetry": "Ag", "allowed_in": "Raman", "gruneisen_parameter": 0.37, "slope_cm-1_per_GPa": 3.8, "kinetic_energy_and_motion": "O 79%, P 21%; stretches P–O"}, {"frequency_cm-1": 981, "symmetry": "Au", "allowed_in": "infrared", "gruneisen_parameter": 0.29, "slope_cm-1_per_GPa": 3.2, "kinetic_energy_and_motion": "O 93%; stretches P–O"}, {"frequency_cm-1": 986, "symmetry": "Ag", "allowed_in": "Raman", "gruneisen_parameter": 0.3, "slope_cm-1_per_GPa": 3.3, "kinetic_energy_and_motion": "O 96%; stretches P–O"}, {"frequency_cm-1": 1023, "symmetry": "Au", "allowed_in": "infrared", "gruneisen_parameter": 0.39, "slope_cm-1_per_GPa": 4.5, "kinetic_energy_and_motion": "O 85%, P 15%; stretches P–O"}, {"frequency_cm-1": 1041, "symmetry": "Au", "allowed_in": "infrared", "gruneisen_parameter": 0.4, "slope_cm-1_per_GPa": 4.6, "kinetic_energy_and_motion": "O 56%, P 44%; stretches P–O antisymmetrically"}, {"frequency_cm-1": 1041, "symmetry": "Ag", "allowed_in": "Raman", "gruneisen_parameter": 0.43, "slope_cm-1_per_GPa": 5.0, "kinetic_energy_and_motion": "O 78%, P 22%; stretches P–O"}, {"frequency_cm-1": 1060, "symmetry": "Ag", "allowed_in": "Raman", "gruneisen_parameter": 0.38, "slope_cm-1_per_GPa": 4.5, "kinetic_energy_and_motion": "O 59%, P 41%; stretches P–O antisymmetrically"}, {"frequency_cm-1": 1086, "symmetry": "Ag", "allowed_in": "Raman", "gruneisen_parameter": 0.47, "slope_cm-1_per_GPa": 5.7, "kinetic_energy_and_motion": "O 60%, P 40%; stretches P–O antisymmetrically"}, {"frequency_cm-1": 1113, "symmetry": "Au", "allowed_in": "infrared", "gruneisen_parameter": 0.47, "slope_cm-1_per_GPa": 5.8, "kinetic_energy_and_motion": "O 59%, P 41%; stretches P–O antisymmetrically"}, {"frequency_cm-1": 1156, "symmetry": "Au", "allowed_in": "infrared", "gruneisen_parameter": 0.43, "slope_cm-1_per_GPa": 5.5, "kinetic_energy_and_motion": "O 59%, P 41%; stretches P–O antisymmetrically"}, {"frequency_cm-1": 1164, "symmetry": "Ag", "allowed_in": "Raman", "gruneisen_parameter": 0.3, "slope_cm-1_per_GPa": 3.9, "kinetic_energy_and_motion": "O 56%, P 44%; stretches P–O antisymmetrically"}, {"frequency_cm-1": 1171, "symmetry": "Au", "allowed_in": "infrared", "gruneisen_parameter": 0.33, "slope_cm-1_per_GPa": 4.3, "kinetic_energy_and_motion": "O 57%, P 43%; stretches P–O antisymmetrically"}, {"frequency_cm-1": 1182, "symmetry": "Ag", "allowed_in": "Raman", "gruneisen_parameter": 0.44, "slope_cm-1_per_GPa": 5.8, "kinetic_energy_and_motion": "O 59%, P 40%; stretches P–O antisymmetrically"}], "bulk_modulus_GPa": 89, "percent_change_of_axes_for_1_percent_of_volume": {"a": 0.4, "b": 0.32, "c": 0.25}}, "structure": {"cell": {"a": 6.498, "b": 6.474, "c": 6.453, "alpha": 80.73, "beta": 83.99, "gamma": 68.14}, "sites": [["Ca", "2i", 0.2562, 0.2799, 0.4102], ["Ni", "2i", 0.2179, 0.9071, 0.8596], ["P", "2i", 0.2396, 0.7896, 0.3663], ["P", "2i", 0.3409, 0.3603, 0.8889], ["O", "2i", 0.1259, 0.9612, 0.1814], ["O", "2i", 0.1092, 0.6504, 0.473], ["O", "2i", 0.1884, 0.596, 0.9135], ["O", "2i", 0.25, 0.2212, 0.783], ["O", "2i", 0.3156, 0.8988, 0.5229], ["O", "2i", 0.4522, 0.2296, 0.0914], ["O", "2i", 0.459, 0.6075, 0.2756]], "relaxed_in": "r²SCAN+U (U = 2.4 eV on Ni)", "starting_structure": "a calculated one from the Materials Project"}, "ground_state": {"method": "r²SCAN+U", "program": "dft", "energy_above_hull_meV_per_atom": 6, "magnetic_order": "antiferromagnetic"}, "notes_on_the_results": {"notes": ["A separate calculation of its harmonic spectrum, by frozen waves, found no imaginary mode at its own wavevectors.", "The remaining notes are on the crystal's structure and ground state.", "The crystal's relaxation moved far from the starting structure."]}, "run_times": {"this_property": ["r²SCAN+U relaxation in a fixed cell, 11 runs (44 atoms, 90 k-points, spin-polarised): from 1.8 min (2 steps) to 4.4 min (7 steps) on 16 vCPUs (AMD EPYC), summing to 36 min.", "r²SCAN+U finite-difference Γ-point phonons with their ground state, 3 runs (44 atoms, 24 k-points, spin-polarised): 61 to 98 min each on 16 vCPUs (Intel Xeon), summing to 3.7 h.", "Together these used 69 vCPU-hours."]}}